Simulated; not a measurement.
{"step": "SiH3CH3* → SiH2CH3* + H*", "covered_by": "CH2CHCH2*, 4 in the cell, or 2.5 a nm²", "face": "IrSi(011)", "about": "Part of a network of reactions for the thermal atomic layer deposition of IrSi on itself. The slab was cut from the crystal at rev-vdW-DF2's lattice (a = 5.556, b = 3.295, c = 6.265 Å), and is 7.4 Å thick, with its lowest 50% of atoms held and Si outermost. In rev-vdW-DF2 it had the lowest surface energy, by only 1 to 3%, of 38 endings of 9 low-index faces that aren't polar, each in its smallest cell, at chemical potentials midway between those of the film's equilibria with its two neighbouring solids. In rev-vdW-DF2's tests of this slab with Cl, CO and an adatom, a finer k-mesh than the energies' moved an energy of adsorption by up to 0.03 eV (1.6%), and more held layers by 0.07 eV (4.1%), where the percentages are of those energies' mean size.", "method": "Plane-wave PAW DFT in our DFT code. rev-vdW-DF2 made the structures and vibrations, from starts that learned potentials proposed, and r²SCAN+rVV10, optB88-vdW and RPBE are single points on those structures. optB88-vdW is close kin to rev-vdW-DF2, so their agreement shows little. RPBE has no dispersion, so it binds large fragments too weakly, to the slab and to each other. A star marks what is adsorbed. Energies are electronic, with no zero-point energy unless they say so. PET-MAD ran with D3 dispersion. The slab is Ir48Si48, with its lowest 48 atoms held, in a cell of 1.57 nm² by 27.5 Å, with a dipole correction. Its k-mesh is 2×2 shifted for structures and 2×2 shifted for energies, which are extrapolated from a Gaussian smearing of 0.2 eV. Each energy had a search for lower electronic states. rev-vdW-DF2's also tested for a magnet, and the other methods have spin only where it found one. In a bond or a structure the slab's atoms are marked (s) and the layer's (l), and z is from the slab's highest atom under the layer alone. Atoms count as bonded within 1.22 times the sum of their covalent radii plus 0.1 Å, and hollows of different stacking aren't told apart. Wavenumbers are with the slab held still, so by the reduced mass the stretch of a bond to one of its atoms is too low, by up to about half where that atom is much the lighter. The layer is held still too, so the stretch of a heavy atom's bond to one of its light atoms can be several times too low. The layer's copies are spectators, and whatever the equation names is added to them. Every structure has that same count, which stay whole on the slab but are arranged anew, and its energy is taken against the layer alone, as its own search arranged it, which needn't be the lowest way. What is added can squeeze the spectators into the rest of a small cell, which can cost more than on a wide face at this coverage. Only a metal atom that is added, bare or in a complex, may bond to spectators, and not if one of its ligands is their like. Any other bond to one counts as another species, and so as another step. Whether such a layer would form, or last at a process's temperature, isn't tested here. Each reactant and product is at its lowest found, in a cell of its own with the whole layer. But SiH3CH3* was sought by landing the free molecule, so a lower form may lie behind a barrier. A path may pass through such a form, and the values still count from the given one.", "the_layer_alone_in_rev-vdW-DF2": {"copies_by_their_bonds": {"C to 1 Ir; C to 1 Si (×2)": 4}}, "search": "The learned potential PET-MAD began 18 scans and 40 guesses with the bonds half made, tried tops in 96 further arrangements of the spectators, and refined the lowest. DFT tried 2 of its lowest paths, and a lower one may exist. Moves between sites, of the spectators too, are taken to be faster than the step.", "known_errors": ["Against 15 barriers of small molecules on Ru, Rh, Ir and NiAl, derived from measurements (three are those of functionals that match molecular beams, one of them RPBE), the mean absolute error was 0.41 eV (46% of the mean size) in rev-vdW-DF2, 0.50 (55%) in r²SCAN+rVV10, 0.35 (39%) in optB88-vdW and 0.16 (18%) in RPBE. On average rev-vdW-DF2 put the 7 from the gas 0.56 eV (77%) too low, the 5 splittings on the surface 0.29 eV (31%) too low and the 3 recombinations 0.28 eV (22%) too high. In rev-vdW-DF2, 29 differences between them of over 0.2 eV (0.87 on average) were 58% off, and 86% had the right sign. So rev-vdW-DF2 missed our pass mark (0.2 eV and 25%, with differences under 50% off and 85% right in sign). RPBE met it. Trends between faces are barely tested. No measured case had a halogen, a precursor or a large ligand, or was on Mo or a silicide.", "That check is of clean faces. Among spectators only two values were checked, water's binding among O on Ru and CO's barrier to burning among O on Rh (with 0.44 of a layer, against the measured 0.5), and the mean absolute error was 0.18 eV (20% of the mean size) in rev-vdW-DF2, 0.33 (37%) in r²SCAN+rVV10, 0.18 (21%) in optB88-vdW and 0.27 (30%) in RPBE. These are too few for a pass.", "A lower arrangement may exist. A fragment that is no step's reactant has seldom had such a start.", "Of 161 random states and tops on covered faces, a search twice as long from another seed found one lower by over 0.1 eV for 29 (18%), by 1.12 eV at most, and only a higher one for 25. It found one for 1 of the 2 that had none.", "In 14 random cases with no spin in the narrower cells, VASP's r²SCAN+rVV10 gave the saddles' heights over their two ends within 0.008 eV of this program's on average (1.0% of their mean size), and 0.04 eV at worst."], "outcome": "The top is a saddle that was converged on DFT's forces, with a negative curvature along its mode. DFT relaxations from its two sides gave the structures before and after it. Those could stop at 0.05 eV/Å, so either may be a shelf and no true minimum.", "top_above_the_reactants_eV": {"covered": {"rev-vdW-DF2": 0.23, "r²SCAN+rVV10": 0.2, "optB88-vdW": 0.33}, "clean": {"rev-vdW-DF2": 0.04, "r²SCAN+rVV10": 0.07, "optB88-vdW": 0.04, "RPBE": 0.1}}, "top_above_the_free_molecule_eV": {"covered": {"rev-vdW-DF2": -0.07, "r²SCAN+rVV10": -0.11, "optB88-vdW": -0.07, "RPBE": 1.05, "range": "1.16 eV, 357% of their mean size (0.04 eV without RPBE)", "signs": "differ, but only by RPBE's"}, "clean": {"rev-vdW-DF2": -0.35, "r²SCAN+rVV10": -0.42, "optB88-vdW": -0.37, "RPBE": 0.24}}, "top_above_the_products_eV": {"covered": {"rev-vdW-DF2": 2.21, "r²SCAN+rVV10": 2.55, "optB88-vdW": 2.05, "RPBE": 2.06, "range": "0.50 eV, 23% of their mean size (0.50 eV without RPBE)"}, "clean": {"rev-vdW-DF2": 1.6, "r²SCAN+rVV10": 1.95, "optB88-vdW": 1.35, "RPBE": 1.38}}, "reaction_energy_eV": {"covered": {"rev-vdW-DF2": -1.98, "r²SCAN+rVV10": -2.35, "optB88-vdW": -1.71, "signs": "agree"}, "clean": {"rev-vdW-DF2": -1.56, "r²SCAN+rVV10": -1.88, "optB88-vdW": -1.32, "RPBE": -1.27}}, "rise_of_the_top_from_the_clean_face_eV": {"rev-vdW-DF2": 0.28, "r²SCAN+rVV10": 0.32, "optB88-vdW": 0.3, "RPBE": 0.8, "range": "0.52 eV, 122% of their mean size (0.04 eV without RPBE)", "signs": "agree"}, "rates": {"about": "By transition-state theory, at kT/h over the highest in free energy of the top and the two sides, with no tunnelling, diffusion or count of equivalent paths. Where two fragments meet, a constant is per site, and is to be multiplied by both coverages. The adsorbate's atoms vibrate harmonically on a rigid slab, with imaginary modes and those under 50 cm⁻¹ raised to that, which understates the entropy of what is loosely bound. They leave out the layer's own vibrations and the entropy of its arrangements.", "°C": [200, 300, 400], "forward": {"rev-vdW-DF2_zero_point_change_to_the_top_eV": -0.03, "rev-vdW-DF2_prefactor_over_the_top_at_300_°C_per_s": "1.5e+11", "log10_rate_constant_per_s": {"rev-vdW-DF2": [9.1, 9.4, 9.7], "r²SCAN+rVV10": [9.4, 9.7, 9.9], "optB88-vdW": [7.9, 8.5, 8.9], "RPBE": [2.2, 3.8, 4.9], "range": [7.2, 5.9, 5.0], "range_without_RPBE": [1.5, 1.2, 1.0]}}, "backward": {"rev-vdW-DF2_zero_point_change_to_the_top_eV": -0.01, "rev-vdW-DF2_prefactor_over_the_top_at_300_°C_per_s": "1.7e+13", "log10_rate_constant_per_s": {"rev-vdW-DF2": [-10.2, -6.1, -3.2], "r²SCAN+rVV10": [-13.9, -9.1, -5.7], "optB88-vdW": [-8.5, -4.7, -2.0], "RPBE": [-8.6, -4.8, -2.1], "range": [5.4, 4.4, 3.7], "range_without_RPBE": [5.4, 4.4, 3.7]}}, "from_the_gas": {"about": "Of an ideal gas that is trapped at every collision, and then either leaves or takes this step, on 15 sites a nm². It assumes a free way to where the path begins, which may be a ready hole in the layer, so the real chance may be orders of magnitude lower.", "collisions_per_site_and_s_at_10_Pa": [12000.0, 11000.0, 10000.0], "log10_chance_per_collision_if_the_way_in_is_free": {"rev-vdW-DF2": [-3.4, -3.4, -3.4], "r²SCAN+rVV10": [-3.1, -3.1, -3.1], "optB88-vdW": [-3.5, -3.5, -3.4], "RPBE": [-15.4, -13.3, -11.8], "range": [12.3, 10.2, 8.7], "range_without_RPBE": [0.4, 0.4, 0.3]}}}, "in_rev-vdW-DF2": {"apart": {"SiH3CH3*": "it lies clear of the slab", "SiH2CH3*": "Si to 2 Ir; H to 1 Ir", "H*": "H to 1 Ir"}, "along_the_path": {"before": {"eV_against_the_top_on_the_structures_mesh": -0.22, "parting_Si5–H8_Å": 1.54, "bonded": "no bond to the slab"}, "top": {"eV_against_the_top_on_the_structures_mesh": 0.0, "parting_Si5–H8_Å": 1.63, "bonded": "Si to 1 Ir; H to 1 Ir"}, "after": {"eV_against_the_top_on_the_structures_mesh": -0.72, "parting_Si5–H8_Å": 2.63, "bonded": "Si to 1 Ir; H to 1 Ir"}}, "at_the_top": {"bonds_to_the_slab_Å": {"Si5–Ir(s)": [2.97], "H8–Ir(s)": [1.75]}, "own_bonds_Å": {"C1–H2": 1.1, "C1–H3": 1.1, "C1–H4": 1.1, "C1–Si5": 1.87, "Si5–H6": 1.48, "Si5–H7": 1.5, "Si5–H8": 1.63}, "bader_charge_e": 0.05, "bader_charges_e": {"C1": -0.74, "H2": 0.02, "H3": 0.01, "H4": 0.04, "Si5": 2.51, "H6": -0.66, "H7": -0.65, "H8": -0.49}, "work_function_eV": {"the_layer_alone": 4.29, "with_it": 4.17}, "wavenumbers_cm-1": "133i 85 90 153 158 195 328 452 598 663 706 818 857 930 956 1231 1386 1393 1659 2118 2203 2923 2999 3028", "to_the_nearest_spectators_Å": ["H6–H(l) 1.93", "H7–H(l) 2.26", "H2–H(l) 2.67"], "structure_Å": "C1 0.00 0.00 2.52; H2 -1.07 0.23 2.40; H3 0.19 -0.30 3.56; H4 0.23 -0.84 1.85; Si5 1.09 1.48 2.14; H6 0.69 2.67 2.93; H7 2.48 1.16 2.59; H8 1.63 1.78 0.64; Ir(s) 0.62 2.45 -0.63; H(l) 0.20 4.50 2.59; H(l) 4.56 2.00 2.29; H(l) -3.69 -0.24 2.15"}}, "notes": ["On the clean face, the saddle's mode hardly changes the reacting Si–H distance, so it's mainly another motion, such as a turn, a slide or an approach to the slab.", "In RPBE the reactant lies above the free molecule at this structure, so barriers and rates from that state mean little there."], "doubts": ["The barrier to getting through the layer from the gas has no estimate here, and may be what limits this step.", "Some of these results are doubtful; see the notes after them."], "notes_on_the_results": {"doubts": ["On PET-MAD 8 of 40 starts of SiH3CH3* on the clean face broke up, so it may split as it lands. Its state is only the lowest that stayed whole."]}, "run_times": ["a search for a fragment's layers with the learned potential PET-MAD (208 atoms): 10,047 s on 16 vCPUs (AMD EPYC).", "anneals by molecular dynamics, and relaxations with a learned potential, and not DFT (128 atoms): 137 s on one shared H100.", "relaxations with a learned potential, and not DFT (128 atoms): 2 s on one shared H100.", "rev-vdW-DF2 relaxation of a slab in our DFT code, 5 runs (128 atoms): 119 to 463 s each on 16 vCPUs (AMD EPYC, Intel Xeon).", "rev-vdW-DF2 single point on a slab in our DFT code, with a search for lower electronic states, 4 runs (128 to 136 atoms): 56 to 772 s each on 16 vCPUs (AMD EPYC, Intel Xeon).", "a search for a fragment's poses with the learned potential PET-MAD (104 atoms): 305 s on 16 vCPUs (AMD EPYC).", "a search for a step's saddles with the learned potential PET-MAD, 2 runs (104 to 136 atoms): 1,426 to 2,380 s each on 16 vCPUs (AMD EPYC, Intel Xeon).", "a search for a fragment's poses among spectators with the learned potential PET-MAD (136 atoms): 510 s on 16 vCPUs (AMD EPYC).", "rev-vdW-DF2 search for a saddle and its ends in our DFT code, with the learned potential PET-MAD choosing the steps (136 atoms): 1,458 s on 16 vCPUs (Intel Xeon).", "r²SCAN+rVV10 single point on a slab in our DFT code, with a search for lower electronic states, 2 runs (128 to 136 atoms): 165 to 270 s each on 16 vCPUs (AMD EPYC, Intel Xeon).", "optB88-vdW single point on a slab in our DFT code, with a search for lower electronic states, 2 runs (128 to 136 atoms): 45 to 61 s each on 16 vCPUs (AMD EPYC).", "RPBE single point on a slab in our DFT code, with a search for lower electronic states, 2 runs (128 to 136 atoms): 44 to 71 s each on 16 vCPUs (Intel Xeon).", "rev-vdW-DF2 force constants of an adsorbate by finite differences in our DFT code, 2 runs (136 atoms): 681 to 735 s each on 16 vCPUs (AMD EPYC)."]}